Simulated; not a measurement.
{"formula": "Mn2SiO3(OH)2·H2O", "space_group": "Pca2_1", "property": "piezoelectric response", "method": {"name": "r²SCAN+U+rVV10 (U = 1.7 eV on Mn), from the Berry phases and stresses of strained cells, the Born charges and the vibrations at Γ, at 0 K, with those charges from Berry phases, and with the electronic permittivity in HSE06, in its magnetic order", "program": "dft", "known_error": "In our tests of r²SCAN on three crystals like wurtzite, d₃₃ was 2 to 20% from the measured one, and a soft crystal's coefficients, or those whose electrons' and atoms' parts largely cancel, can be much further off; none of those tests was on a magnet."}, "notes": ["Perturbation theory here doesn't take r²SCAN with spin, so the electronic permittivity, on which k² and g rest in part, is HSE06's. In our tests HSE06's electronic permittivity was 5% below the measured one in MnO, and 7 to 25% below PBEsol+U's in four oxides. The H nuclei's zero-point motion is left out, and can change the response greatly where a hydrogen bond is short or a group of atoms turns easily.", "The coefficients are the independent ones of one domain, in Voigt's notation, with x along a and y in the plane of a and b. e is for a held strain, and d for a free crystal. Both change sign in the inverted crystal.", "The remaining notes are on the crystal's structure and ground state.", "In our tests on oxides of divalent Mn or Ni, the gap in r²SCAN with a U was mostly too narrow, by up to 1.8 eV.", "r²SCAN+U+rVV10 can choose the wrong magnetic order, or give one to a crystal that really has none."], "values": {"largest_longitudinal_e_C_per_m2": 0.43, "largest_longitudinal_d_pC_per_N": 2.8, "largest_shear_d_pC_per_N": 5.0, "size_of_hydrostatic_d_pC_per_N": 4.0, "largest_longitudinal_g_mV_m_per_N": 39.8, "largest_thickness_coupling_k2_percent": 1.6, "largest_shear_thickness_coupling_k2_percent": 2.0, "largest_clamped_film_e31f_C_per_m2": 0.27, "largest_harvesting_figure_GPa": 1.0, "e_C_per_m2": {"e15": 0.28, "e24": 0.06, "e31": 0.39, "e32": 0.3, "e33": 0.28}, "d_pC_per_N": {"d15": 5.0, "d24": 2.9, "d31": 2.0, "d32": 1.5, "d33": 0.4}, "elastic_constants_GPa": {"C11": 139, "C12": 49.2, "C13": 69.7, "C22": 119, "C23": 45.1, "C33": 169, "C44": 19.5, "C55": 55.6, "C66": 17.2}}, "structure": {"cell": {"a": 12.672, "b": 7.178, "c": 5.322}, "sites": [["Mn", "4a", 0.0409, 0.1696, 0], ["Mn", "4a", 0.1891, 0.183, 0.4797], ["H", "4a", -0.0006, 0.334, 0.5038], ["H", "4a", 0.0636, 0.4804, 0.6795], ["H", "4a", 0.1187, 0.889, 0.2335], ["H", "4a", 0.1818, 0.4601, 0.1288], ["Si", "4a", 0.1855, 0.7879, 0.7949], ["O", "4a", 0.0518, 0.3432, 0.6446], ["O", "4a", 0.0727, 0.6913, 0.7492], ["O", "4a", 0.0754, 0.9851, 0.3078], ["O", "4a", 0.1762, 0.3256, 0.1316], ["O", "4a", 0.1818, 0.0124, 0.8076], ["O", "4a", 0.2307, 0.7172, 0.0738]], "relaxed_in": "r²SCAN+U+rVV10 (U = 1.7 eV on Mn)", "starting_structure": "a measured one from the Crystallography Open Database"}, "ground_state": {"method": "r²SCAN+U+rVV10", "program": "dft", "energy_above_hull_meV_per_atom": 0, "magnetic_order": "antiferromagnetic"}, "notes_on_the_results": {"notes": ["The longitudinal e is largest in size along (x, y, z) = (0.72, 0.00, 0.69), at +0.43 C/m². Of that, +0.06 comes from the electrons with the atoms held, and +0.37 from the atoms' shifts.", "A plate's most nearly longitudinal thickness vibration has a coupling k² of up to 1.6%, with the plate's normal along (x, y, z) = (0.76, 0.00, 0.65). Along it, the static permittivity with the cell held is 7.8, and the stiffness against stretching is 165 GPa. A shear thickness vibration's k² is up to 2.0%, with the normal along a. Its motion is along (x, y, z) = (0.00, 0.00, 1.00), with an e of 0.28 C/m² in size and a stiffness at zero field of 55.6 GPa. The static permittivity along that normal is 7.7.", "In a film that its substrate holds in the plane, the transverse coefficient e₃₁,f, which is the charge on its faces for a stretch in the plane, is up to 0.27 C/m² in size, with the film's normal along c. With that normal, e₃₁,f is +0.27 C/m² for a stretch along (x, y, z) = (1.00, 0.00, 0.00), against +0.22 for one across that. Of the +0.27, +0.06 comes from the electrons with the atoms held, and +0.21 from the atoms' shifts, to which the vibration at 221 cm⁻¹ (83% O, by kinetic energy) gives +0.16. The harvesting figure e₃₁,f²/ε is up to 1.0 GPa, with the normal along c, where the film's relative permittivity is 7.9.", "In size, the largest longitudinal d is 2.8 pC/N, along (x, y, z) = (0.80, 0.00, 0.59). The largest voltage coefficient g of a plate with electrodes on its faces, which is d over the free crystal's permittivity, both along its normal, is 39.8 mV m/N, along (x, y, z) = (0.80, 0.00, 0.59). The largest shear coefficient of any cut is 5.0 pC/N in size, with the field along a, and the shear in a plane that contains the field. The hydrostatic coefficient, which is the polarisation that an equal pressure on all sides gives, is 4.0 pC/N in size. For a field along the polar axis, in whichever sense gives the larger result, the least of the three principal strain coefficients is 0.4 pC/N. That is no further from zero than its error of 0.8 pC/N, so its sign isn't settled.", "For comparison, the crystal was relaxed again and calculated wholly in PBEsol, with a U of 3.9 eV on Mn, without dispersion forces. Its volume there is 0.9% larger. Its gap on the k-mesh is then 2.70 eV. That gives a largest longitudinal e of 0.41 C/m² and d of 2.7 pC/N. That relaxation, and any run in PBEsol with phonons or Berry phases, count in this record's times, but not in its values."]}, "run_times": {"this_property": ["r²SCAN+U+rVV10 finite-difference Γ-point phonons with their ground state (52 atoms, 36 k-points, spin-polarised): 41 min on 16 vCPUs (AMD EPYC).", "r²SCAN+U+rVV10 single point with Berry-phase polarisation, 86 runs (52 atoms, spin-polarised): from 21 s (40 k-points) to 4.3 min (72 k-points) on 16 vCPUs, summing to 75 min.", "HSE06 single point (52 atoms, 12 k-points, spin-polarised): 67 s on 16 vCPUs (AMD EPYC).", "HSE06 DFPT permittivity and Born charges with their ground state (52 atoms, 12 k-points, further k-points of its own for the field's response, spin-polarised): 8.3 min on 32 vCPUs (AMD EPYC).", "PBEsol+U single point (52 atoms, 24 k-points, spin-polarised): 9 s on 16 vCPUs (AMD EPYC).", "PBEsol+U relaxation, 2 runs (52 atoms, spin-polarised): 27 s (24 k-points, 9 steps) and 28 s (80 k-points, 2 steps) on 16 vCPUs (AMD EPYC).", "PBEsol+U single point with band energies, 2 runs (52 atoms, 80 k-points, spin-polarised): 30 s (bands at 20 k-points) and 2.2 min (bands at 75 k-points) on 16 vCPUs.", "PBEsol+U DFPT Γ-point phonons, permittivity and Born charges with their ground state (52 atoms, 36 k-points, further k-points of its own for the field's response, spin-polarised): 9.6 min on 16 vCPUs (AMD EPYC).", "PBEsol+U single point with Berry-phase polarisation, 7 runs (52 atoms, 40 k-points, spin-polarised): 17 to 23 s each on 16 vCPUs (AMD EPYC), summing to 2.3 min.", "Together these used 40 vCPU-hours."]}}